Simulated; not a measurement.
{"formula": "SrRh3B2", "space_group": "P6/mmm", "property": "orbital make-up of the electronic states", "method": {"name": "r²SCAN, with Löwdin's projections of the states", "program": "our DFT code", "known_error": "In our tests on 61 crystals, our DFT code and VASP agreed within 0.05 eV on a centre and 1 point on a share nine times in ten, but another choice of orbitals often changes a share by 10 to 60% of itself, and typically moves a centre by 0.1 eV, or by 0.3 for an early metal's d and 0.7 for a metal's p."}, "notes": ["Our DFT code projects the states on free atoms' orbitals, made orthogonal by Löwdin's method, and our own script averages over energy, so counts and shares are approximate.", "A shell's centre is the mean energy of the middle 80% of its filled states, over all its element's atoms, and its marks are the means around their 10% and 90% points. Its count includes its share of the bonds, so a formally empty shell has one too.", "Energies are from the Fermi level, and states are counted down to −12 eV, or −17 for B 2p. A shell may have gaps between its marks, so its centre is a mean and needn't be a level. Weight in a distant band can pull a mark far out, and the centre too.", "Densities of states are of both spins, and are converged to about 5%, except beside narrow peaks and in dips. Those at the Fermi level are averaged over about 0.1 eV, so beside a steep edge they take in its tail.", "The rest of the states lies in shells that aren't named, such as most elements' outer s, or in no orbital, as between the atoms. Most metals' empty p shells aren't projected on, so their neighbours' counts and shares take in part of that weight.", "The empty d shell of Sr is projected on for the shares, and not for the counts.", "The d shell of Sr is wide enough to take in part of the neighbours' states, so its weight at the Fermi level can be too high."], "values": {"filled_shells": {"Rh 4d": {"electrons_per_atom": 8.3, "centre_eV": -3.24, "lower_mark_eV": -6.0, "upper_mark_eV": -1.5}, "B 2p": {"electrons_per_atom": 2.4, "centre_eV": -4.37, "lower_mark_eV": -6.5, "upper_mark_eV": -1.5}}, "states_at_the_fermi_level_per_eV_per_atom": 0.21, "mean_states_per_eV_per_atom_in_ranges_from_the_fermi_level": {"−1.5 to 0 eV": 0.34, "−0.3 to 0 eV": 0.16, "0 to 0.3 eV": 0.28, "0 to 1.5 eV": 0.4}, "shares_at_the_fermi_level_percent": {"Rh 4d": 57, "B 2p": 22, "Sr 4d": 8, "the rest": 13}, "states_at_the_fermi_level_per_eV_per_atom_of_its_element": {"Sr 4d": 0.099, "Rh 4d": 0.23, "B 2p": 0.13}}, "structure": {"cell": {"a": 5.642, "c": 2.932}, "sites": [["Sr", "1a", 0, 0, 0], ["Rh", "3g", 0.5, 0, 0.5], ["B", "2c", "1/3", "2/3", 0]], "relaxed_in": "r²SCAN", "starting_structure": "a calculated one, made by putting other elements into a structure from the Materials Project or the Crystallography Open Database and relaxing it with the learned potential PET-OMat"}, "ground_state": {"method": "r²SCAN", "program": "our DFT code", "energy_above_hull_meV_per_atom": 0, "magnetic_order": "none"}, "notes_on_the_results": {"notes": ["Within 1.5 eV of the Fermi level the density of states, per eV and atom and averaged over about 0.1 eV, is highest (0.99) at the lower end of that range. Within 1.5 eV of the Fermi level it is lowest (0.15) at −0.20 eV."]}, "run_times": {"this_property": ["Our DFT code, r²SCAN single point with density of states, 2 runs (6 atoms, 588 k-points, 4,312-point k-mesh for the density of states): 23 to 24 s each on 4 vCPUs (AMD EPYC).", "Of these, the runs added for the analysis of the shells (methods run: r²SCAN) used 92 vCPU-seconds.", "Of these, the runs added for the analysis of the Fermi level (methods run: r²SCAN) used 96 vCPU-seconds.", "A calculation may also rest on runs that weren't added for it."]}}